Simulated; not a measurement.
{"formula": "LaNiNpO6", "space_group": "P-31c", "property": "electric field gradients and quadrupole couplings", "method": {"name": "r²SCAN+U (U = 2.4 eV on Ni and 1 eV on Np)", "program": "our DFT code", "known_error": "In our tests on 74 crystals, none a known magnet or with a U, 83 quadrupole couplings lay typically 10% from the measured ones, but small ones can be far off, and in four salts with nearly degenerate d orbitals Fe's Mössbauer splittings were mostly 1.6 to 3 times too large."}, "notes": ["The gradients are for atoms at rest. Vzz is the tensor's principal value of largest size. A coupling is the size of eQVzz/h, for the isotope's tabulated quadrupole moment Q (Stone, IAEA, INDC(NDS)-0833, 2021).", "Spin–orbit coupling is left out, which can move the gradients at and beside Np. In our tests it moved some heavy elements' by next to nothing, and Bi's in Bi₂Se₃ by over half.", "The gradient at Ni is less sure than the known error says. In our repeats of gradients over 0.3 × 10²¹ V/m² that passed our other checks, our DFT code's and VASP's sizes differed by over a quarter at 17 of 48 sites of Ni and 12 of 44 of Ir, against 4% of all others.", "The gradients are those of the magnetic state, whose order, uneven filling of the orbitals or slight distortion can give a site a gradient or an asymmetry that the structure's symmetry forbids. Where it makes a site's atoms differ, the largest is given. An NQR line leaves out the hyperfine field of that order, which would split it.", "The remaining notes are on the crystal's structure and ground state.", "In our tests on oxides of divalent Mn or Ni, the gap in r²SCAN with a U was mostly too narrow, by up to 1.8 eV.", "With spin–orbit coupling a gap in r²SCAN+U is usually too narrow, so it needn't be nearer the real one than the gap without.", "r²SCAN+U can choose the wrong magnetic order, or give one to a crystal that really has none."], "caution": "Some of these results are doubtful; see the notes after them.", "values": {"sites": {"La": {"Vzz_1e21_V_per_m2": -9.84, "asymmetry": 0.0, "Vzz_axis": "along c", "isotope": "139La", "quadrupole_coupling_size_MHz": 49.0, "highest_NQR_line_MHz": 10.5}, "Ni": {"Vzz_1e21_V_per_m2": -0.57, "asymmetry": 0.0, "isotope": "61Ni", "quadrupole_coupling_size_MHz": 2.23, "highest_NQR_line_MHz": 1.11}, "Np": {"Vzz_1e21_V_per_m2": null}, "O": {"Vzz_1e21_V_per_m2": -3.13, "asymmetry": 0.9, "isotope": "17O", "quadrupole_coupling_size_MHz": 1.94, "highest_NQR_line_MHz": 0.521}}}, "structure": {"cell": {"a": 5.296, "c": 10.607}, "sites": [["La", "2b", 0, 0, 0], ["Ni", "2c", "1/3", "2/3", 0.25], ["Np", "2d", "2/3", "1/3", 0.25], ["O", "12i", 0.008, 0.3641, 0.6432]], "relaxed_in": "r²SCAN+U (U = 2.4 eV on Ni and 1 eV on Np)", "starting_structure": "a calculated one from the Alexandria database"}, "ground_state": {"method": "r²SCAN+U", "program": "our DFT code", "energy_above_hull_meV_per_atom": 59, "magnetic_order": "antiferromagnetic", "kind_of_order_is_decided_in_this_method": false}, "notes_on_the_results": {"notes": ["In 10²¹ V/m², Vzz comes out as +5.5 (asymmetry 0.00) at Np. That isn't given as a value, since the f shell may be partly filled, and this calculation can't be relied on for which of its orbitals are filled.", "Where the asymmetry is near 1, Vzz's sign and axis say little.", "The remaining notes are on the crystal's structure and ground state.", "The magnetic order is undecided, since the lowest states are too close to rank with confidence."]}, "run_times": {"this_property": ["Our DFT code, r²SCAN+U single point with electric field gradients (18 atoms, 196 k-points, spin-polarised): 78 s on 16 vCPUs (Intel Xeon)."]}}